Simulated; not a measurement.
{"material": "amorphous SiO₂/largely crystalline HfO₂ with an oxide layer of 50% Tb and 50% Tm", "family": "dipole layers between amorphous silica and largely crystalline hafnia", "design": {"dopant": "Tb", "codopant": "Tm", "share": 50}, "added_cations_1e14_per_cm2": {"Tb": 3.63, "Tm": 3.63}, "method": "Learned potentials made this structure. NEP89 quenched the two films, and PET-MAD relaxed them, and then, with every mass set to 25 u, melted the middle of the stack at 5000 K, held it at 3200 K for 4.5 ps, cooled it to 1400 K in 9 ps and then to 100 K, and relaxed it. r²SCAN in our DFT code at 500 eV (PAW, Γ point, dipole correction) then relaxed it for up to 12 steps, towards 0.12 eV/Å. Atoms tagged 0 stayed where the potentials put them, and those tagged 2 moved as one body. The undoped stacks' and crystalline oxides' values were calculated beforehand in our DFT code, with the same PAW files. A threshold shift is the vacuum step of a blank, which is the same stack with a layer of HfO₂, less this stack's. The learned potential is poor for open 4f shells, so it melted Y in place of Tb, and only the DFT relaxation tells the two apart. There Tb is trivalent, with its 4f electrons held in the core, so their levels are left out of the gap. The learned potential is poor for open 4f shells, so it melted Lu in place of Tm, and only the DFT relaxation tells the two apart. There Tm is trivalent, with its 4f electrons held in the core, so their levels are left out of the gap.", "check_against_measurements": "This method missed its check: for six elements, differences between mean shifts were 0.32 V off, where 0.25 was allowed and predicting no change gives 0.44. That supports a large change's direction, and not its size. The other quantities are unchecked. No measured shift was compared for Tb. No measured shift was compared for Tm.", "limits": "There is no silicon channel, gate metal or fixed charge, and the layer was put at the interface by hand. The potentials have no explicit long-range electrostatics. PET-MAD's energies favour large dipoles more than r²SCAN's do, so it probably exaggerates differences between layers. The slab's free faces can set its gap. The melt's height is fixed by an assumed volume for each oxide, which the added thickness mostly repeats.", "note": "This is one small glass. Its step scatters from glass to glass by 0.6 to 1.2 V, depending on the layer, so only the mean of many is a prediction. A state's shares are as our DFT code divides it among the atoms, and another division would give other shares.", "caution": "Some of these results are doubtful; see the notes after them.", "zero_of_the_shifts": "The blank only adds HfO₂ to HfO₂, which should shift nothing, yet its vacuum step lies 0.26 ± 0.05 V from that of the stack with no layer, for an unknown cause. So the zero of these shifts is unsure by about that much, and those from the blank were mostly more negative than the measured ones.", "threshold_shift_of_all_cells_V": {"mean": -0.295, "standard_error": 0.077, "cells": 128, "mean_from_the_stack_with_no_layer": -0.03}, "r2SCAN": {"vacuum_step_hafnia_less_silica_eV": -0.76, "slab_gap_eV": 4.133, "highest_filled_state_shares": {"O": 0.95, "Si": 0.0, "Hf": 0.03, "Tb": 0.02, "Tm": 0.01}, "lowest_empty_state_shares": {"O": 0.4, "Si": 0.0, "Hf": 0.6, "Tb": 0.0, "Tm": 0.0}, "threshold_shift_V": -0.036, "largest_force_left_eV_per_angstrom": 0.077, "dopants": {"Tb": {"effective_coordination_number": 4.9, "oxygen_bond_angstrom": 2.249, "share_of_its_oxygens_on_Si": 0.61, "share_of_its_oxygens_on_Hf": 0.39}, "Tm": {"effective_coordination_number": 5.35, "oxygen_bond_angstrom": 2.221, "share_of_its_oxygens_on_Si": 0.14, "share_of_its_oxygens_on_Hf": 0.77}}, "Si_O_Si_bridges": 42, "oxygens_on_one_Si": 12, "O_O_bonds": 0}, "structure_from_the_learned_potentials": {"cell_angstrom": [10.5, 10.5, 29.0], "elements": "O Si O O Si O O O Si O O O Si Si O O Si O O Si Si Si O O O O O O O Si Si O O Si O Si Si O Si O O O O O O O Si O O Si O Si O Si O Si O O O Si O O O Si O O Si Si O O O O O O Hf O O Hf O Hf O Hf O O Hf O O O O O O Hf O O Hf Hf O O Hf O Hf O O O O O O Hf Hf Hf O Hf O Hf Hf O Hf O O O O Hf O O O Hf Hf O O Hf O O O Hf O O Hf O O O Hf O O O O O O Tb Tb O Tm O Tm Tm Tm O O O O Tb O Tb O O", "tags": "11101001111001111000000001101101110011010000100011111010011010010000101122212222121121212211212111112211211111222112112211221221122212111222122111111111111111111111", "positions_angstrom": [[0.264, 8.088, 12.39], [10.025, 8.532, 13.771], [5.998, 6.16, 9.069], [5.727, 4.44, 7.241], [4.453, 7.911, 11.68], [9.86, 3.636, 5.841], [4.069, 10.345, 7.58], [9.171, 9.578, 10.479], [1.555, 2.802, 13.162], [6.863, 3.749, 9.535], [5.522, 6.862, 12.206], [3.89, 1.062, 5.237], [5.192, 7.603, 6.025], [6.571, 2.124, 12.695], [0.679, 5.124, 10.107], [3.146, 5.857, 9.136], [1.536, 6.211, 9.283], [2.062, 2.992, 5.59], [9.553, 6.292, 5.999], [6.739, 4.906, 8.398], [4.602, 10.347, 6.034], [10.162, 10.208, 6.467], [0.714, 2.523, 7.777], [4.682, 3.587, 5.153], [3.867, 2.398, 7.496], [5.896, 9.329, 14.613], [2.382, 1.97, 12.0], [0.279, 1.008, 5.67], [8.66, 1.818, 8.993], [8.903, 9.047, 9.063], [3.622, 2.554, 5.876], [1.326, 7.682, 9.982], [5.95, 3.594, 12.751], [4.838, 10.155, 13.748], [6.201, 0.14, 6.202], [4.479, 6.776, 8.869], [1.581, 8.282, 11.486], [0.7, 1.163, 10.08], [4.22, 1.172, 8.522], [3.317, 1.025, 9.806], [7.399, 4.626, 5.265], [4.439, 8.884, 5.327], [8.222, 4.952, 7.712], [5.248, 6.187, 5.23], [5.819, 1.418, 8.908], [1.017, 6.368, 7.706], [5.783, 4.693, 5.648], [9.318, 7.638, 8.335], [9.093, 5.374, 11.915], [10.306, 4.454, 11.397], [4.642, 9.416, 12.29], [2.128, 0.878, 10.867], [8.876, 7.478, 14.28], [8.778, 4.847, 6.165], [8.047, 2.011, 13.378], [7.301, 9.563, 6.705], [8.658, 9.953, 5.926], [0.965, 4.201, 12.563], [2.887, 7.539, 12.075], [10.303, 7.266, 7.091], [7.095, 1.632, 11.147], [10.142, 0.188, 8.021], [4.367, 7.405, 7.396], [7.12, 2.147, 9.585], [7.586, 9.566, 8.307], [0.325, 8.695, 6.437], [10.347, 1.604, 8.788], [0.586, 2.57, 6.162], [9.76, 2.997, 10.988], [6.732, 8.081, 6.302], [1.876, 9.89, 11.403], [4.464, 7.946, 10.014], [8.82, 9.481, 21.832], [5.321, 6.758, 22.032], [1.822, 8.232, 23.418], [7.089, 0.258, 20.264], [3.563, 1.837, 23.841], [0.068, 0.396, 22.311], [5.314, 4.229, 21.835], [0.068, 5.645, 22.318], [8.695, 5.241, 18.066], [5.323, 8.232, 23.422], [3.767, 3.0, 19.493], [7.61, 7.457, 16.699], [7.069, 0.394, 22.319], [3.574, 0.313, 20.167], [7.067, 1.834, 23.846], [6.85, 3.006, 19.274], [0.071, 9.528, 23.785], [1.819, 6.758, 22.03], [5.496, 0.273, 18.077], [8.778, 3.851, 19.591], [1.817, 1.508, 22.026], [1.401, 7.799, 18.78], [8.815, 2.981, 23.422], [2.086, 9.398, 19.641], [2.029, 0.013, 17.908], [1.712, 2.655, 17.835], [7.049, 1.582, 17.674], [3.527, 5.394, 20.229], [1.815, 2.98, 23.419], [7.074, 9.528, 23.795], [3.86, 8.357, 19.331], [9.78, 3.732, 15.392], [3.57, 7.088, 23.841], [9.144, 7.665, 19.104], [8.713, 0.043, 18.09], [5.287, 4.373, 19.721], [9.406, 1.857, 15.035], [2.065, 9.701, 15.857], [0.067, 1.833, 23.843], [3.569, 5.645, 22.316], [8.82, 6.759, 22.031], [0.067, 1.298, 18.223], [1.866, 3.891, 19.694], [8.818, 1.511, 22.029], [0.066, 6.414, 18.41], [6.794, 8.341, 19.524], [3.573, 9.53, 23.793], [0.072, 7.086, 23.846], [0.123, 10.408, 19.963], [8.636, 9.48, 19.723], [5.326, 9.479, 21.836], [5.319, 1.507, 22.032], [7.152, 5.388, 20.224], [8.822, 8.232, 23.419], [7.068, 5.644, 22.32], [0.005, 5.273, 20.142], [9.16, 9.946, 13.69], [3.568, 0.394, 22.316], [7.058, 4.276, 23.796], [1.825, 9.479, 21.832], [0.237, 0.886, 16.201], [5.315, 2.982, 23.421], [5.371, 2.579, 16.844], [3.041, 8.244, 16.508], [5.31, 9.671, 19.736], [8.809, 4.231, 21.838], [7.072, 7.084, 23.847], [1.815, 4.229, 21.836], [7.251, 6.71, 18.494], [0.06, 4.276, 23.792], [3.564, 4.279, 23.793], [1.785, 5.211, 18.237], [0.191, 6.133, 16.449], [0.08, 2.739, 19.823], [7.73, 0.976, 15.869], [1.481, 4.304, 16.141], [7.082, 5.513, 12.719], [0.67, 8.749, 14.885], [3.71, 1.588, 17.989], [5.44, 5.794, 18.266], [7.718, 9.225, 15.407], [3.412, 6.68, 17.832], [8.717, 5.74, 15.689], [8.951, 2.552, 17.906], [3.522, 5.138, 16.171], [3.439, 10.401, 14.58], [6.831, 5.094, 14.844], [4.947, 3.952, 15.147], [2.474, 3.144, 14.444], [9.348, 1.009, 11.841], [0.285, 1.768, 13.444], [5.472, 1.133, 13.341]]}, "structure_after_r2SCAN": {"cell_angstrom": [10.5, 10.5, 29.0], "elements": "O Si O O Si O O O Si O O O Si Si O O Si O O Si Si Si O O O O O O O Si Si O O Si O Si Si O Si O O O O O O O Si O O Si O Si O Si O Si O O O Si O O O Si O O Si Si O O O O O O Hf O O Hf O Hf O Hf O O Hf O O O O O O Hf O O Hf Hf O O Hf O Hf O O O O O O Hf Hf Hf O Hf O Hf Hf O Hf O O O O Hf O O O Hf Hf O O Hf O O O Hf O O Hf O O O Hf O O O O O O Tb Tb O Tm O Tm Tm Tm O O O O Tb O Tb O O", "tags": "11101001111001111000000001101101110011010000100011111010011010010000101122212222121121212211212111112211211111222112112211221221122212111222122111111111111111111111", "positions_angstrom": [[0.402, 7.842, 12.266], [10.176, 8.352, 13.616], [6.012, 6.174, 9.051], [5.727, 4.44, 7.241], [4.586, 7.841, 11.661], [9.86, 3.636, 5.841], [4.069, 10.345, 7.58], [9.128, 9.418, 10.5], [1.63, 2.657, 12.943], [6.854, 3.725, 9.51], [5.693, 6.799, 12.107], [3.89, 1.062, 5.237], [5.192, 7.603, 6.025], [6.767, 2.065, 12.604], [0.792, 5.054, 9.927], [3.218, 5.777, 9.073], [1.635, 6.178, 9.2], [2.062, 2.992, 5.59], [9.553, 6.292, 5.999], [6.739, 4.906, 8.398], [4.602, 10.347, 6.034], [10.162, 10.208, 6.467], [0.714, 2.523, 7.777], [4.682, 3.587, 5.153], [3.867, 2.398, 7.496], [6.101, 9.27, 14.547], [2.464, 1.85, 11.812], [0.279, 1.008, 5.67], [8.543, 1.718, 8.758], [8.909, 9.048, 9.029], [3.622, 2.554, 5.876], [1.512, 7.624, 9.936], [6.148, 3.534, 12.707], [5.048, 10.099, 13.68], [6.201, 0.14, 6.202], [4.479, 6.776, 8.869], [1.758, 8.139, 11.459], [0.749, 0.755, 9.966], [4.22, 1.172, 8.522], [3.359, 0.848, 9.775], [7.399, 4.626, 5.265], [4.439, 8.884, 5.327], [8.222, 4.952, 7.712], [5.248, 6.187, 5.23], [5.791, 1.411, 8.912], [1.017, 6.368, 7.706], [5.783, 4.693, 5.648], [9.318, 7.638, 8.335], [9.066, 4.895, 11.478], [10.406, 4.184, 10.986], [4.807, 9.343, 12.251], [2.152, 0.671, 10.786], [9.032, 7.272, 14.046], [8.778, 4.847, 6.165], [8.248, 1.922, 13.268], [7.301, 9.563, 6.705], [8.658, 9.953, 5.926], [0.921, 3.95, 12.257], [3.049, 7.412, 12.1], [10.303, 7.266, 7.091], [7.248, 1.601, 11.058], [10.142, 0.188, 8.021], [4.367, 7.405, 7.396], [7.137, 2.119, 9.486], [7.586, 9.566, 8.307], [0.325, 8.695, 6.437], [10.347, 1.604, 8.788], [0.586, 2.57, 6.162], [10.108, 2.74, 10.256], [6.732, 8.081, 6.302], [2.01, 9.744, 11.507], [4.476, 7.934, 10.009], [9.253, 9.393, 21.555], [5.753, 6.67, 21.754], [2.254, 8.144, 23.14], [7.516, 0.195, 19.917], [3.995, 1.748, 23.564], [0.5, 0.308, 22.034], [5.746, 4.14, 21.558], [0.5, 5.556, 22.041], [9.098, 5.124, 17.819], [5.756, 8.143, 23.145], [4.163, 2.872, 19.297], [7.936, 7.364, 16.514], [7.501, 0.306, 22.041], [4.005, 0.192, 19.874], [7.499, 1.746, 23.569], [7.3, 2.885, 19.156], [0.503, 9.439, 23.507], [2.251, 6.669, 21.752], [5.888, 0.052, 17.788], [9.212, 3.753, 19.374], [2.25, 1.42, 21.748], [1.811, 7.664, 18.578], [9.247, 2.892, 23.145], [2.499, 9.265, 19.398], [2.375, -0.136, 17.669], [2.128, 2.518, 17.621], [7.459, 1.397, 17.662], [3.96, 5.3, 19.938], [2.248, 2.892, 23.141], [7.506, 9.439, 23.517], [4.272, 8.23, 19.045], [10.077, 3.647, 15.204], [4.003, 7.0, 23.564], [9.556, 7.546, 18.835], [9.148, -0.135, 17.819], [5.699, 4.226, 19.441], [9.654, 1.784, 14.918], [2.281, 9.546, 15.67], [0.5, 1.745, 23.565], [4.001, 5.556, 22.039], [9.252, 6.67, 21.753], [0.484, 1.186, 18.013], [2.288, 3.778, 19.45], [9.25, 1.423, 21.752], [0.478, 6.304, 18.156], [7.233, 8.203, 19.369], [4.005, 9.442, 23.516], [0.504, 6.997, 23.568], [0.542, 10.301, 19.729], [9.07, 9.342, 19.468], [5.758, 9.39, 21.559], [5.751, 1.419, 21.755], [7.566, 5.279, 19.97], [9.254, 8.143, 23.142], [7.5, 5.555, 22.042], [0.415, 5.171, 19.888], [9.298, 9.757, 13.502], [4.0, 0.306, 22.038], [7.491, 4.188, 23.519], [2.257, 9.391, 21.554], [0.568, 0.821, 15.987], [5.747, 2.894, 23.144], [5.793, 2.499, 16.844], [3.288, 8.073, 16.23], [5.724, 9.502, 19.467], [9.242, 4.142, 21.561], [7.505, 6.996, 23.57], [2.248, 4.141, 21.558], [7.652, 6.589, 18.296], [0.493, 4.188, 23.515], [3.996, 4.191, 23.516], [2.174, 5.089, 17.988], [0.568, 6.056, 16.195], [0.51, 2.63, 19.605], [8.015, 0.896, 15.764], [1.819, 4.178, 15.909], [7.292, 5.469, 12.583], [0.787, 8.646, 14.744], [4.099, 1.419, 17.803], [5.863, 5.651, 17.995], [7.956, 9.165, 15.299], [3.808, 6.533, 17.583], [9.057, 5.615, 15.527], [9.35, 2.412, 17.728], [3.888, 4.986, 15.946], [3.662, 10.384, 14.509], [7.175, 4.976, 14.715], [5.389, 3.802, 15.06], [2.564, 3.054, 14.17], [9.437, 0.755, 11.733], [0.395, 1.593, 13.251], [5.683, 1.073, 13.277]]}, "notes_on_the_results": {"known_limit": "Where our DFT code holds a lanthanide's 4f shell in the core, it uses pslibrary's PAW files with an added f projector. That projector was set by agreement with VASP, so a repeat in VASP isn't wholly independent. "}, "run_times": ["melt and quench of 2 cells with the learned potential PET-MAD, 64 runs (164 atoms): 1,967 to 5,433 s each on 4 vCPUs (AMD EPYC, Intel Xeon).", "r²SCAN relaxation in our DFT code, 128 runs (164 atoms): 155 to 978 s each on 16 vCPUs (AMD EPYC, Intel Xeon).", "HSE06 single point in our DFT code, 4 runs (164 atoms): 608 to 1,750 s each on 16 vCPUs (AMD EPYC, Intel Xeon)."]}